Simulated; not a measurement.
{"formula": "AgNb2O6", "space_group": "P2_1/c", "property": "dielectric response", "method": {"name": "r²SCAN finite displacements for the vibrations and the Born charges, by forces and Berry phases, and HSE06 perturbation theory for the electronic permittivity, at 0 K, in its magnetic order", "program": "dft", "known_error": "In our tests of this method on magnetic insulators in which HSE06 gave a value, most of them with a U, the electronic permittivity was typically 5% from the measured one (12 crystals, whose mean errors reached 10%), and the static one typically 7% (15, many measured at room temperature, whose mean errors reached 21%), but no tested crystal had a moment on a 4d or 5d metal."}, "notes": ["Perturbation theory here doesn't take r²SCAN with spin, so the electronic permittivity is HSE06's, on the same structure.", "The indices and the reflectance, at normal incidence, hold well below the gap and above the vibrations, and the polarisability is by Clausius and Mossotti's relation. A single permittivity is a mean over directions, and the single index and the reflectance follow from the mean electronic permittivity. The principal indices are listed lowest first, and the birefringence is their spread.", "Tensors have x along a and y in the plane of a and b, and a Born tensor is that of the atom at its site's listed position, with a row for each direction of the field. An element's sites are numbered in the structure's order.", "The listed frequencies are harmonic, at Γ and transverse, with each degenerate set given once. Stability away from Γ wasn't calculated.", "The remaining notes are on the crystal's structure and ground state.", "r²SCAN can choose the wrong magnetic order, or give one to a crystal that really has none."], "caution": "Some of these results are doubtful; see the notes after them.", "values": {"static_permittivity": 36.8, "electronic_permittivity": 6.59, "ionic_permittivity": 30.2, "refractive_index": 2.57, "principal_refractive_indices": [2.399, 2.557, 2.732], "birefringence": 0.334, "reflectance_below_the_gap": 0.193, "electronic_polarisability_Å3_per_formula_unit": 17.4, "static_permittivity_tensor": [[44.1, 0, -9.2], [0, 33.1, 0], [-9.2, 0, 33.1]], "electronic_permittivity_tensor": [[6.77, 0, -0.84], [0, 6.54, 0], [-0.84, 0, 6.45]], "born_charges_e": [{"site": "Ag", "mean": 2.41, "tensor": [[2.44, -0.64, -0.4], [-0.65, 2.41, -0.18], [-0.59, -0.22, 2.36]]}, {"site": "Nb", "mean": 7.82, "tensor": [[7.97, -0.71, -1.12], [-0.77, 7.41, -0.69], [0, 0.77, 8.09]]}, {"site": "O1", "mean": -2.93, "tensor": [[-2.89, -1.85, -0.66], [-1.5, -2.71, -0.41], [-0.79, -0.53, -3.19]]}, {"site": "O2", "mean": -2.91, "tensor": [[-2.41, 1.34, 0.72], [1.34, -2.35, -0.47], [0.12, -0.27, -3.98]]}, {"site": "O3", "mean": -3.18, "tensor": [[-3.88, 2.22, 1.26], [2.43, -3.56, -1.24], [0.97, -0.89, -2.11]]}], "infrared_active_frequencies_cm-1": [98, 101, 116, 139, 145, 163, 182, 204, 224, 233, 243, 249, 267, 272, 300, 370, 395, 396, 408, 441, 442, 520, 529, 539, 595, 680, 862], "permittivity_that_each_adds": [0.95, 0.03, 0.27, 0.11, 2.26, 0.14, 2.6, 2.44, 4.43, 2.52, 0.98, 2.5, 0.24, 1.97, 3.08, 0.01, 0.36, 0.28, 0.46, 0.72, 0.88, 1.27, 0.28, 0.64, 0.62, 0.07, 0.09], "other_optical_frequencies_cm-1": [46, 71, 101, 172, 193, 208, 224, 243, 252, 274, 277, 346, 367, 390, 402, 431, 438, 441, 536, 541, 609, 634, 642, 875], "highest_polar_longitudinal_frequency_cm-1": 903}, "structure": {"cell": {"a": 4.846, "b": 4.868, "c": 10.472, "beta": 115.19}, "sites": [["Ag", "2a", 0, 0, 0], ["Nb", "4e", 0.3241, -0.0115, 0.33], ["O", "4e", 0.0284, 0.1838, 0.8182], ["O", "4e", 0.3168, 0.679, 0.9968], ["O", "4e", 0.4128, 0.2548, 0.7004]], "relaxed_in": "r²SCAN", "starting_structure": "a calculated one from the Open Quantum Materials Database"}, "ground_state": {"method": "r²SCAN", "program": "dft", "energy_above_hull_meV_per_atom": 53, "magnetic_order": "antiferromagnetic"}, "notes_on_the_results": {"notes": ["Of the 30.2 that the ions add to the mean permittivity, 4.43 comes from the vibration at 224 cm⁻¹ (kinetic energy 80% O and 12% Ag), 3.08 from that at 300 cm⁻¹ (56% O and 34% Nb) and 2.60 from that at 182 cm⁻¹ (52% Ag, 36% Nb and 12% O). The lowest vibration that adds 0.1 or more is at 98 cm⁻¹ (84% Ag and 11% Nb), and adds 0.95. The polar vibrations' mean frequency, weighted by what each adds and taken over inverse squares, is 214 cm⁻¹.", "The lowest optical vibration's kinetic energy is 97% Nb, and the highest one's 97% O.", "Where the gap without exact exchange is narrow or closed, as it is here, HSE06's electronic permittivity can be far off.", "Whether it has a gap depends on its magnetic state, since it is a metal in at least one other that was tried.", "The structure's symmetry forbids piezoelectricity.", "For comparison, the crystal was relaxed again and calculated wholly in PBEsol, with a U of 5 eV on Ag. Its volume there is 0.2% smaller. Its gap on the k-mesh is then 0.37 eV. That gives a mean electronic permittivity of 13.93 and a static one of 49.4, with the lowest vibration at 25 cm⁻¹. That relaxation, and any run in PBEsol with phonons or Berry phases, count in this record's times, but not in its values.", "The remaining notes are on the crystal's structure and ground state.", "Without a U, the gap in r²SCAN of a compound with moments on an open d shell can be several times too narrow."]}, "run_times": {"this_property": ["r²SCAN finite-difference Γ-point phonons with their ground state (36 atoms, 96 k-points, spin-polarised): 35 min on 16 vCPUs (Intel Xeon).", "r²SCAN single point with Berry-phase polarisation, 28 runs (36 atoms, 128 k-points, spin-polarised): 19 s to 3.8 min each on 16 vCPUs, summing to 54 min.", "HSE06 single point (36 atoms, 24 k-points, spin-polarised): 1.9 min on 16 vCPUs (Intel Xeon).", "HSE06 DFPT permittivity and Born charges with their ground state (36 atoms, 24 k-points, further k-points of its own for the field's response, spin-polarised): 7.7 min on 32 vCPUs (AMD EPYC).", "PBEsol+U single point, 2 runs (36 atoms, 24 k-points, spin-polarised): 10 to 12 s each on 4 vCPUs (AMD EPYC).", "PBEsol+U single point, 2 runs (36 atoms, 96 k-points, spin-polarised): 13 to 21 s each on 16 vCPUs.", "PBEsol+U search for the lowest filling of the orbitals (36 atoms, 9 k-points, spin-polarised, light settings): 6 s on 4 vCPUs (AMD EPYC).", "PBEsol+U relaxation (36 atoms, 48 k-points, spin-polarised, 9 steps): 33 s on 16 vCPUs (Intel Xeon).", "PBEsol+U single point with band energies, 3 runs (36 atoms, 96 k-points, spin-polarised): from 30 s (bands at 11 k-points) to 74 s (bands at 96 k-points) on 16 vCPUs (Intel Xeon), summing to 2.8 min.", "PBEsol+U DFPT Γ-point phonons, permittivity and Born charges with their ground state (36 atoms, 96 k-points, further k-points of its own for the field's response, spin-polarised): 8.4 min on 16 vCPUs (AMD EPYC).", "Together these used 32 vCPU-hours."]}}